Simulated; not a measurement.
{"material": "amorphous SiO₂/largely crystalline HfO₂ with an oxide layer of 75% Na and 25% Mo", "family": "dipole layers between amorphous silica and largely crystalline hafnia", "design": {"dopant": "Na", "codopant": "Mo", "share": 25}, "added_cations_1e14_per_cm2": {"Mo": 1.81, "Na": 5.44}, "method": "Learned potentials made this structure. NEP89 quenched the two films, and PET-MAD relaxed them, and then, with every mass set to 25 u, melted the middle of the stack at 5000 K, held it at 3200 K for 4.5 ps, cooled it to 1400 K in 9 ps and then to 100 K, and relaxed it. r²SCAN at 500 eV (PAW, Γ point, dipole correction) then relaxed it for up to 12 steps, towards 0.12 eV/Å. Atoms tagged 0 stayed where the potentials put them, and those tagged 2 moved as one body. The undoped stacks' and crystalline oxides' values were calculated beforehand in the DFT code, with the same PAW files. A threshold shift is the vacuum step of a blank, which is the same stack with a layer of HfO₂, less this stack's.", "check_against_measurements": "This method missed its check: for six elements, differences between mean shifts were 0.32 V off, where 0.25 was allowed and predicting no change gives 0.44. That supports a large change's direction, and not its size. The other quantities are unchecked. No measured shift was compared for Mo. No measured shift was compared for Na.", "limits": "There is no silicon channel, gate metal or fixed charge, and the layer was put at the interface by hand. The potentials have no explicit long-range electrostatics. PET-MAD's energies favour large dipoles more than r²SCAN's do, so it probably exaggerates differences between layers. The slab's free faces can set its gap. The melt's height is fixed by an assumed volume for each oxide, which the added thickness mostly repeats.", "note": "This is one small glass. Its step scatters from glass to glass by 0.6 to 1.2 V, depending on the layer, so only the mean of many is a prediction. A state's shares are as the DFT code divides it among the atoms, and another division would give other shares.", "zero_of_the_shifts": "The blank only adds HfO₂ to HfO₂, which should shift nothing, yet its vacuum step lies 0.26 ± 0.05 V from that of the stack with no layer, for an unknown cause. So the zero of these shifts is unsure by about that much, and those from the blank were mostly more negative than the measured ones.", "threshold_shift_of_all_cells_V": {"mean": -1.388, "standard_error": 0.07, "cells": 127, "mean_from_the_stack_with_no_layer": -1.122}, "r2SCAN": {"vacuum_step_hafnia_less_silica_eV": -0.163, "slab_gap_eV": 2.055, "highest_filled_state_shares": {"O": 0.92, "Si": 0.05, "Hf": 0.0, "Na": 0.01, "Mo": 0.02}, "lowest_empty_state_shares": {"O": 0.37, "Si": 0.0, "Hf": 0.03, "Na": 0.01, "Mo": 0.59}, "threshold_shift_V": -1.33, "largest_force_left_eV_per_angstrom": 0.115, "dopants": {"Mo": {"effective_coordination_number": 4.15, "oxygen_bond_angstrom": 1.806, "share_of_its_oxygens_on_Si": 0.0, "share_of_its_oxygens_on_Hf": 0.67}, "Na": {"effective_coordination_number": 3.95, "oxygen_bond_angstrom": 2.36, "share_of_its_oxygens_on_Si": 0.38, "share_of_its_oxygens_on_Hf": 0.62}}, "Si_O_Si_bridges": 46, "oxygens_on_one_Si": 4, "O_O_bonds": 0}, "HSE06_on_that_structure": {"vacuum_step_hafnia_less_silica_eV": -0.229, "slab_gap_eV": 3.193}, "structure_from_the_learned_potentials": {"cell_angstrom": [10.5, 10.5, 29.0], "elements": "O Si Si O O Si Si O O Si O O Si O O O O O Si O O O O O O O O O Si O O Si O O O Si Si O O O Si O O O Si O O Si O O Si Si Si O Si O O O O Si O O Si Si Si O Si Si O O O O Hf Hf O Hf Hf O O O Hf Hf O O O O O O O O O O Hf O O O Hf Hf Hf O O O O O O Hf O Hf O O O O O O O O O Hf Hf Hf O O O Hf O O O Hf O O Hf Hf Hf O O Hf O O Hf O O Hf O Hf O Na O O Mo Na O O O Mo Na Na Na O O Na O", "tags": "10001011111010010011000010101010111011110000100001011100011010100010011012111211221212221212222112122111222112121122222121111112121121222211112211111111111111111", "positions_angstrom": [[10.307, 0.128, 10.062], [2.773, 7.508, 6.223], [5.548, 6.995, 7.027], [3.584, 1.217, 7.968], [2.587, 2.026, 10.441], [3.217, 6.475, 8.733], [10.123, 4.981, 10.767], [2.467, 3.353, 12.865], [4.07, 10.324, 10.353], [4.573, 9.795, 11.87], [7.684, 2.642, 9.276], [2.497, 7.604, 7.822], [1.65, 2.677, 11.612], [8.548, 8.969, 6.065], [0.393, 4.509, 6.802], [0.096, 9.173, 12.245], [6.854, 7.806, 7.539], [10.115, 5.268, 9.165], [3.784, 1.268, 9.611], [4.603, 8.108, 11.92], [9.142, 8.653, 8.635], [6.147, 5.694, 6.266], [2.276, 0.732, 5.836], [8.913, 0.657, 7.602], [0.815, 3.904, 10.993], [10.33, 0.14, 5.458], [0.701, 1.436, 12.165], [8.212, 4.478, 7.509], [10.286, 0.174, 11.688], [4.796, 1.503, 5.686], [8.822, 4.298, 11.41], [2.027, 4.667, 6.755], [3.144, 6.498, 10.34], [8.78, 0.412, 12.294], [5.099, 2.159, 9.974], [0.05, 9.358, 9.056], [6.163, 3.278, 9.478], [3.802, 10.446, 13.07], [6.182, 10.238, 12.064], [2.053, 7.598, 12.361], [6.69, 4.342, 6.966], [7.545, 0.778, 5.342], [4.416, 7.71, 6.071], [2.776, 3.269, 6.346], [7.361, 0.705, 11.529], [5.593, 3.934, 8.108], [2.401, 5.958, 5.788], [9.656, 5.201, 7.617], [9.346, 6.672, 7.006], [2.448, 5.077, 15.113], [8.824, 0.057, 6.07], [3.25, 4.477, 13.848], [0.696, 7.834, 11.511], [0.888, 8.294, 9.958], [1.202, 10.078, 6.163], [2.55, 5.073, 8.244], [4.798, 6.534, 8.387], [10.379, 6.431, 11.495], [4.399, 3.504, 14.468], [6.364, 1.635, 6.099], [6.341, 4.38, 10.619], [6.475, 1.238, 7.681], [7.3, 3.949, 11.908], [3.366, 1.736, 6.452], [7.773, 1.135, 8.664], [0.888, 9.844, 7.754], [3.444, 6.942, 11.866], [8.456, 7.984, 7.331], [6.737, 3.186, 5.854], [3.808, 5.692, 12.849], [7.563, 0.236, 9.978], [1.851, 8.677, 5.57], [4.368, 3.843, 19.373], [4.55, 2.224, 23.232], [7.662, 1.939, 18.481], [8.185, 3.459, 19.611], [1.0, 8.665, 19.52], [2.799, 1.076, 23.656], [9.294, 1.667, 16.536], [4.546, 9.867, 17.885], [2.797, 10.142, 22.129], [6.302, 10.14, 22.127], [3.534, 3.881, 17.352], [4.549, 3.477, 21.651], [3.799, 7.504, 16.749], [6.302, 8.767, 23.597], [9.8, 8.766, 23.609], [8.06, 8.729, 21.646], [2.865, 2.195, 19.702], [2.797, 6.328, 23.658], [6.543, 10.179, 20.012], [4.55, 0.753, 21.842], [9.797, 4.886, 22.133], [8.049, 6.005, 21.838], [6.3, 1.075, 23.656], [1.054, 4.685, 17.906], [7.947, 8.658, 19.5], [4.549, 7.475, 23.229], [2.746, 5.806, 17.138], [1.041, 8.729, 21.646], [8.052, 3.479, 21.649], [9.763, 9.938, 19.999], [9.71, 7.474, 19.229], [2.786, 9.701, 19.85], [1.048, 0.756, 21.84], [2.796, 4.888, 22.136], [4.548, 6.002, 21.843], [1.158, 3.312, 19.517], [6.346, 4.364, 19.9], [6.301, 3.517, 23.604], [1.086, 1.914, 17.986], [8.051, 0.756, 21.837], [0.982, 9.972, 18.0], [8.11, 9.901, 17.914], [1.048, 3.478, 21.653], [2.795, 8.768, 23.597], [6.299, 6.327, 23.656], [8.051, 2.223, 23.231], [6.299, 4.889, 22.133], [4.232, 7.958, 18.673], [4.55, 8.727, 21.646], [9.633, 9.234, 15.516], [2.108, 7.225, 18.716], [6.278, 0.421, 18.197], [0.446, 6.692, 16.373], [6.786, 4.629, 13.189], [9.8, 4.79, 19.944], [8.051, 7.475, 23.229], [8.388, 6.912, 16.926], [9.795, 3.515, 23.607], [9.842, 0.768, 18.317], [4.665, 2.625, 16.261], [1.046, 7.476, 23.23], [2.667, 4.66, 20.089], [9.796, 6.323, 23.658], [9.8, 10.137, 22.131], [9.799, 1.072, 23.658], [1.047, 6.003, 21.842], [2.825, 0.733, 18.307], [6.527, 1.451, 16.099], [7.064, 2.253, 11.942], [9.926, 5.825, 18.101], [2.799, 3.518, 23.608], [1.048, 2.222, 23.235], [6.306, 3.904, 16.692], [4.777, 2.085, 12.772], [4.952, 1.984, 18.361], [4.348, 5.834, 18.559], [9.479, 7.519, 15.605], [3.441, 9.642, 15.218], [9.862, 2.209, 19.766], [6.269, 7.747, 18.947], [8.638, 4.269, 17.687], [7.84, 2.905, 16.4], [8.589, 0.5, 14.66], [6.436, 5.906, 17.642], [1.282, 2.977, 16.044], [8.854, 6.971, 14.1], [8.384, 3.401, 14.882], [6.547, 6.718, 13.22], [3.252, 1.211, 16.336]]}, "structure_after_r2SCAN": {"cell_angstrom": [10.5, 10.5, 29.0], "elements": "O Si Si O O Si Si O O Si O O Si O O O O O Si O O O O O O O O O Si O O Si O O O Si Si O O O Si O O O Si O O Si O O Si Si Si O Si O O O O Si O O Si Si Si O Si Si O O O O Hf Hf O Hf Hf O O O Hf Hf O O O O O O O O O O Hf O O O Hf Hf Hf O O O O O O Hf O Hf O O O O O O O O O Hf Hf Hf O O O Hf O O O Hf O O Hf Hf Hf O O Hf O O Hf O O Hf O Hf O Na O O Mo Na O O O Mo Na Na Na O O Na O", "tags": "10001011111010010011000010101010111011110000100001011100011010100010011012111211221212221212222112122111222112121122222121111112121121222211112211111111111111111", "positions_angstrom": [[10.298, 0.125, 10.055], [2.773, 7.508, 6.223], [5.548, 6.995, 7.027], [3.584, 1.217, 7.968], [2.589, 1.956, 10.41], [3.217, 6.475, 8.733], [10.151, 4.952, 10.755], [2.467, 3.358, 12.746], [4.147, 10.293, 10.264], [4.6, 9.796, 11.8], [7.69, 2.646, 9.262], [2.497, 7.604, 7.822], [1.638, 2.622, 11.557], [8.548, 8.969, 6.065], [0.393, 4.509, 6.802], [0.074, 9.137, 12.207], [6.854, 7.806, 7.539], [10.115, 5.268, 9.165], [3.811, 1.25, 9.592], [4.68, 8.117, 11.837], [9.142, 8.653, 8.635], [6.147, 5.694, 6.266], [2.276, 0.732, 5.836], [8.913, 0.657, 7.602], [0.767, 3.792, 10.892], [10.33, 0.14, 5.458], [0.724, 1.389, 12.159], [8.212, 4.478, 7.509], [10.283, 0.15, 11.688], [4.796, 1.503, 5.686], [8.818, 4.348, 11.393], [2.027, 4.667, 6.755], [3.118, 6.533, 10.318], [8.78, 0.422, 12.28], [5.102, 2.168, 9.98], [0.05, 9.358, 9.056], [6.172, 3.285, 9.481], [3.756, 10.442, 12.943], [6.184, 10.296, 12.065], [2.121, 7.684, 12.33], [6.69, 4.342, 6.966], [7.545, 0.778, 5.342], [4.416, 7.71, 6.071], [2.776, 3.269, 6.346], [7.367, 0.762, 11.534], [5.593, 3.934, 8.108], [2.401, 5.958, 5.788], [9.656, 5.201, 7.617], [9.346, 6.672, 7.006], [2.484, 5.097, 14.917], [8.824, 0.057, 6.07], [3.298, 4.484, 13.682], [0.744, 7.825, 11.491], [0.9, 8.29, 9.935], [1.202, 10.078, 6.163], [2.55, 5.073, 8.244], [4.798, 6.534, 8.387], [10.524, 6.372, 11.481], [4.462, 3.517, 14.239], [6.364, 1.635, 6.099], [6.344, 4.401, 10.599], [6.475, 1.238, 7.681], [7.299, 4.024, 11.911], [3.366, 1.736, 6.452], [7.773, 1.135, 8.664], [0.888, 9.844, 7.754], [3.487, 6.985, 11.821], [8.456, 7.984, 7.331], [6.737, 3.186, 5.854], [3.849, 5.692, 12.705], [7.552, 0.257, 9.985], [1.851, 8.677, 5.57], [4.47, 3.936, 19.1], [4.638, 2.341, 22.921], [7.735, 2.042, 18.181], [8.27, 3.56, 19.304], [1.094, 8.77, 19.221], [2.887, 1.192, 23.345], [9.394, 1.779, 16.248], [4.647, 9.944, 17.575], [2.885, 10.258, 21.818], [6.39, 10.257, 21.816], [3.626, 3.949, 17.1], [4.638, 3.594, 21.339], [3.869, 7.584, 16.444], [6.39, 8.884, 23.286], [9.888, 8.883, 23.297], [8.149, 8.846, 21.334], [2.954, 2.304, 19.435], [2.885, 6.445, 23.346], [6.645, 10.279, 19.704], [4.638, 0.869, 21.53], [9.885, 5.003, 21.822], [8.137, 6.122, 21.526], [6.389, 1.192, 23.344], [1.129, 4.782, 17.612], [8.052, 8.758, 19.196], [4.637, 7.591, 22.918], [2.838, 5.874, 16.898], [1.129, 8.845, 21.334], [8.14, 3.596, 21.337], [9.855, 10.049, 19.686], [9.816, 7.584, 18.916], [2.866, 9.828, 19.561], [1.137, 0.872, 21.529], [2.884, 5.005, 21.824], [4.636, 6.119, 21.531], [1.251, 3.417, 19.225], [6.441, 4.468, 19.591], [6.389, 3.633, 23.292], [1.188, 2.006, 17.713], [8.14, 0.872, 21.526], [1.077, 10.061, 17.691], [8.204, 9.994, 17.595], [1.136, 3.594, 21.342], [2.883, 8.884, 23.286], [6.387, 6.444, 23.345], [8.14, 2.339, 22.92], [6.387, 5.006, 21.821], [4.332, 8.047, 18.351], [4.638, 8.844, 21.334], [9.78, 9.334, 15.26], [2.226, 7.332, 18.447], [6.378, 0.502, 17.897], [0.58, 6.799, 16.089], [6.787, 4.804, 13.132], [9.873, 4.91, 19.634], [8.139, 7.591, 22.917], [8.503, 7.017, 16.604], [9.883, 3.631, 23.296], [9.944, 0.872, 18.022], [4.757, 2.681, 16.03], [1.134, 7.592, 22.919], [2.759, 4.78, 19.765], [9.884, 6.44, 23.347], [9.888, 10.253, 21.82], [9.887, 1.188, 23.347], [1.135, 6.12, 21.531], [2.923, 0.839, 18.047], [6.617, 1.51, 15.821], [7.078, 2.311, 11.952], [10.007, 5.917, 17.806], [2.887, 3.634, 23.297], [1.136, 2.338, 22.924], [6.387, 3.974, 16.411], [4.721, 2.05, 12.618], [5.032, 2.05, 18.105], [4.469, 5.933, 18.258], [9.625, 7.619, 15.32], [3.458, 9.648, 15.112], [9.945, 2.324, 19.454], [6.385, 7.852, 18.621], [8.728, 4.369, 17.374], [7.928, 3.002, 16.113], [8.426, 0.443, 14.635], [6.544, 5.995, 17.317], [1.325, 3.022, 15.747], [9.017, 7.095, 13.794], [8.449, 3.466, 14.58], [6.793, 6.919, 12.973], [3.336, 1.292, 16.07]]}, "run_times": ["melt and quench of 2 cells with the learned potential PET-MAD, 64 runs (161 atoms): 1,928 to 7,036 s each on 4 vCPUs (AMD EPYC, Intel Xeon).", "r²SCAN relaxation, 127 runs (161 atoms): 103 to 718 s each on 16 vCPUs (AMD EPYC, Intel Xeon).", "HSE06 single point, 4 runs (161 atoms): 745 to 790 s each on 16 vCPUs (AMD EPYC, Intel Xeon)."]}